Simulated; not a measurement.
{"formula": "Y3Zn3Ga2", "space_group": "Cmcm", "property": "electric field gradients and quadrupole couplings", "method": {"name": "r²SCAN", "program": "dft", "known_error": "In our tests on 74 crystals, 83 quadrupole couplings of various elements lay typically 10% from the measured ones, and within 25% four times in five, though small ones can be far off."}, "notes": ["The gradients are for atoms at rest. Vzz is the tensor's principal value of largest size. A coupling is the size of eQVzz/h, for the isotope's tabulated quadrupole moment Q (Stone, IAEA, INDC(NDS)-0833, 2021). A site's number counts its element's sites in the structure's order."], "caution": "Some of these results are doubtful; see the notes after them.", "values": {"sites": {"Y1": {"Vzz_1e21_V_per_m2": 1.1, "asymmetry": 0.7}, "Y2": {"Vzz_1e21_V_per_m2": 2.93, "asymmetry": 0.57}, "Zn1": {"Vzz_1e21_V_per_m2": 1.57, "asymmetry": 0.22, "isotope": "67Zn", "quadrupole_coupling_size_MHz": 4.62, "highest_NQR_line_MHz": 1.37}, "Zn2": {"Vzz_1e21_V_per_m2": 2.62, "asymmetry": 0.15, "isotope": "67Zn", "quadrupole_coupling_size_MHz": 7.74, "highest_NQR_line_MHz": 2.31}, "Ga": {"Vzz_1e21_V_per_m2": 3.61, "asymmetry": 0.02, "Vzz_axis": "at 76° to its shortest bond (to Zn)", "isotope": "69Ga", "quadrupole_coupling_size_MHz": 14.9, "highest_NQR_line_MHz": 7.47}}}, "structure": {"cell": {"a": 4.345, "b": 10.495, "c": 14.546}, "sites": [["Y", "4c", 0, 0.1276, 0.25], ["Y", "8f", 0, 0.4064, 0.1079], ["Zn", "4c", 0, 0.8402, 0.25], ["Zn", "8f", 0, 0.1153, 0.0353], ["Ga", "8f", 0, 0.2991, 0.603]], "relaxed_in": "r²SCAN", "starting_structure": "a calculated one from the Alexandria database"}, "ground_state": {"method": "r²SCAN", "program": "dft", "energy_above_hull_meV_per_atom": 44, "magnetic_order": "none"}, "notes_on_the_results": {"notes": ["Among the atoms of Ga, Vzz lies along 2 different directions.", "By Löwdin's projections, Ga's p orbital along the axis of Vzz holds 1.00 electrons, and the two across it 1.08 each on average. These counts move charge from anions to cations, so they compare only between sites with like neighbours, and to about 0.03 electron. In our tests an imbalance of under 0.2 electron followed the gradient poorly.", "At Y1, Y2, Zn1 and Zn2, a coarser mesh of k-points may change the gradient by up to a quarter, or by 0.04 × 10²¹ V/m² where it is small."]}, "run_times": {"this_property": ["r²SCAN single point with electric field gradients, 2 runs (16 atoms): 15 s (288 k-points) and 24 s (648 k-points) on 16 vCPUs (AMD EPYC).", "r²SCAN single point (16 atoms, 288 k-points): 18 s on 16 vCPUs (AMD EPYC).", "Together these used 15 vCPU-minutes."]}}